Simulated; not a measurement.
{"formula": "Nb2PdAu", "space_group": "P4/mmm", "property": "relaxed structure and formation energy", "method": {"name": "r²SCAN", "program": "our DFT code", "known_error": "On alloys and other crystals with few anions or none in our tests, it missed measured formation enthalpies by 0.05 eV per atom and volumes by 1.5% on average. Its competing phases and elements may have used any of our builds. Put on one zero, their energies agreed within 0.13 meV per atom in nine of ten, but about one magnetic run in fifty ended in another state."}, "notes": ["A learned potential took the relaxation's first steps, and DFT finished it. No distortion of lower symmetry was looked for, except any that an order of spins or orbitals brings, so the crystal may be unstable against one.", "The values with spin–orbit coupling rest on a further run, with no atom moved. All the others leave it out. In our tests on six compounds, our DFT code and VASP differed by 0.01 eV per atom on average in the coupling's effect on the formation energy.", "The hull is built from a list of measured and predicted phases of these elements, in the same method. Most of those were relaxed by a learned potential and then loosely by DFT, which in a few left the potential's cell as it was.", "In our tests the cohesive energies of 22 transition metals missed by 0.4 eV per atom on average, and a compound carries its elements' errors in proportion.", "The states at the Fermi level are averaged over about 0.1 eV.", "The formation energy is relative to bcc Nb, fcc Pd (ferromagnetic in r²SCAN, unlike the real metal; the moments lower that metal by about 10 meV per Pd atom) and fcc Au.", "Our list of phases has no other structure of this formula, so none was compared."], "values": {"formation_energy_eV_per_atom": -0.244, "energy_above_hull_meV_per_atom": 41, "cohesive_energy_eV_per_atom": 5.34, "band_gap_eV": 0.0, "states_at_fermi_level_per_eV_per_atom": 0.63, "unenhanced_sommerfeld_coefficient_mJ_per_K2_per_mol_of_atoms": 1.5, "density_g_per_cm3": 12.19, "volume_Å3_per_atom": 16.66, "magnetic_order": "none", "formation_energy_with_spin_orbit_eV_per_atom": -0.268, "band_gap_with_spin_orbit_eV": 0.0, "states_at_fermi_level_with_spin_orbit_per_eV_per_atom": 0.64, "dimensions_of_bonding": 3, "is_polar": false, "nearest_neighbours_Å": {"Nb–Nb": 2.82, "Pd–Au": 2.82}, "neighbours": {"Nb": "4 Nb at 2.82 Å, 4 Pd at 2.90 Å and 4 Au at 2.90 Å [cuboctahedron]", "Pd": "4 Au at 2.82 Å and 8 Nb at 2.90 Å [cuboctahedron]", "Au": "4 Pd at 2.82 Å and 8 Nb at 2.90 Å [cuboctahedron]"}, "shortest_distances_of_other_pairs_Å": {"Pd–Pd": 3.98, "Au–Au": 3.98}, "lowest_mixture_of_other_formulas": [{"formula": "Nb3Au2", "space_group": "I4/mmm", "share_of_atoms": 0.625, "formation_energy_eV_per_atom": -0.193, "structure_is_from": "the Materials Project"}, {"formula": "NbPd2", "space_group": "Immm", "share_of_atoms": 0.375, "formation_energy_eV_per_atom": -0.436, "structure_is_from": "the Materials Project"}], "energy_above_that_mixture_meV_per_atom": 41}, "structure": {"cell": {"a": 3.981, "c": 4.205}, "sites": [["Nb", "2e", 0, 0.5, 0.5], ["Pd", "1a", 0, 0, 0], ["Au", "1c", 0.5, 0.5, 0]], "relaxed_in": "r²SCAN", "before_relaxation": {"source": "a calculated one from the Alexandria database", "space_group": "P4/mmm", "cell": {"a": 4.018, "c": 4.223}, "sites": [["Nb", "2e", 0, 0.5, 0.5], ["Pd", "1a", 0, 0, 0], ["Au", "1c", 0.5, 0.5, 0]]}}, "notes_on_the_results": {"notes": ["No lower state came from starting with parallel or opposed spins."]}, "run_times": {"relaxation_and_ground_state": ["The learned potential PET-MAD, first guess at the structure, which DFT may not use (4 atoms): 10 s on 4 vCPUs (AMD EPYC).", "Our DFT code, r²SCAN single point, 12 runs: from 5 s (4 atoms, 588 k-points, light settings) to 16 s (8 atoms, 250 k-points, spin-polarised, light settings) on 4 vCPUs (AMD EPYC), summing to 1.9 min.", "Our DFT code, r²SCAN relaxation (4 atoms, 588 k-points, 4 steps): 10 s on 4 vCPUs (AMD EPYC).", "Our DFT code, r²SCAN relaxation (4 atoms, 3,136 k-points, 5 steps): 11 s on 16 vCPUs (AMD EPYC).", "Our DFT code, r²SCAN single point with band energies (4 atoms, 640 k-points, bands at 298 k-points): 12 s on 4 vCPUs (AMD EPYC).", "Our DFT code, r²SCAN single point with density of states (4 atoms, 2,000 k-points): 16 s on 4 vCPUs (AMD EPYC).", "Our DFT code, r²SCAN+SOC single point with density of states (4 atoms, 2,000 k-points): 17 s on 16 vCPUs (AMD EPYC).", "Together these used 18 vCPU-minutes."]}}